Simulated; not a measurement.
{"formula": "Fe2Al4Si5O18", "space_group": "Cccm", "property": "surface energy and band edges", "of": {"face": "(1 1 1)", "termination": "O, with half a plane of O at 0.43 Å and Fe at 0.96 Å beneath it as cut"}, "method": {"name": "r²SCAN+U (U = 2.5 eV on Fe) on a slab", "program": "dft"}, "notes": ["The cut isn't flat, but goes round some atoms.", "The cut breaks 6.4 Al–O (1.72 to 1.78 Å) and 3.2 Fe–O (2.14 to 2.19 Å) bonds per nm², for the two new faces together.", "In the slab, the orbitals that have a U started from the crystal's own filling. The free atoms were slightly shaken. The outer ions' other fillings weren't searched, and one may lie lower.", "The slab is bare and stoichiometric. A learned potential (PET-OMat) chose its cut and starting positions, from which r²SCAN+U relaxed it, with its middle held.", "The remaining notes are on the crystal's structure and ground state.", "In our tests on oxides, the gap in r²SCAN with a U missed measured ones by 0.5 eV on average, and was about as often too wide as too narrow.", "r²SCAN+U can choose the wrong magnetic order, or give one to a crystal that really has none."], "caution": "Some of these results are doubtful; see the notes after them.", "structure": {"cell": {"a": 9.861, "b": 17.274, "c": 9.303}, "sites": [["Fe", "8h", 0, 0.1632, 0.25], ["Al", "8k", 0.25, 0.25, 0.2497], ["Al", "8l", 0.193, 0.0498, 0], ["Si", "4a", 0, 0, 0.25], ["Si", "8l", 0.0793, 0.3097, 0], ["Si", "8l", 0.2334, 0.6346, 0], ["O", "8l", 0.0759, 0.6618, 0], ["O", "8l", 0.1867, 0.3784, 0], ["O", "8l", 0.2488, 0.5435, 0], ["O", "16m", 0.0851, 0.061, 0.1516], ["O", "16m", 0.1041, 0.2553, 0.1421], ["O", "16m", 0.1964, 0.1731, 0.3575]], "relaxed_in": "r²SCAN+U (U = 2.5 eV on Fe)", "starting_structure": "a measured one from the Crystallography Open Database", "slab": {"atoms": 116, "thickness_A": 12.6, "surface_cell": {"a": 9.95, "b": 13.56, "gamma": 68.9}}}, "values": {"surface_energy_J_per_m2": null, "ionisation_energy_eV": null, "electron_affinity_eV": null}, "ground_state": {"method": "r²SCAN+U", "program": "dft", "energy_above_hull_meV_per_atom": 6, "magnetic_order": "antiferromagnetic", "kind_of_order_is_decided_in_this_method": false}, "notes_on_the_results": {"notes": ["Those differ slightly, which adds to the error of any difference between the runs, and can by itself fail a check.", "The slab, or the cell that it's set against, may not have kept the crystal's state of spins and orbitals. More than 3.5 Å below the face, neighbouring atoms move 0.6 Å against each other as the slab relaxes, so it may no longer be a piece of this crystal. So its figures are unreliable, and none is given as a value.", "The remaining notes are on the crystal's structure and ground state.", "The magnetic order is undecided, since the lowest states are too close to rank with confidence.", "The gap depends on the order: in r²SCAN+U and on the same k-points, another state, with a net moment of 4.0 μB per formula unit, has a gap that is 0.16 eV narrower."], "on_the_method": {"known_error": "None applies, since it gives no value."}}, "run_times": {"this_property": ["The learned potential PET-OMat, first guess at the structure, which DFT may not use (58 atoms): 15 s on 4 vCPUs (Intel Xeon).", "The learned potential PET-OMat, screening and relaxations of candidate slabs, 10 runs: from 9 s (at most 96 atoms) to 29 min (at most 200 atoms, 12 faces) on 16 vCPUs, summing to 49 min.", "r²SCAN+U relaxation in a fixed cell, 4 runs (spin-polarised): from 4.2 min (116 atoms, 4 k-points, cell with vacuum, 7 steps) to 6.9 min (58 atoms, 24 k-points, 8 steps) on 16 vCPUs (AMD EPYC), summing to 21 min.", "r²SCAN+U single point, 11 runs (spin-polarised): from 16 s (58 atoms, 3×3×3 k-mesh) to 26 min (174 atoms, 9 k-points, cell with vacuum) on 16 vCPUs (AMD EPYC), summing to 60 min.", "r²SCAN+U single point, 3 runs (174 atoms, 36 k-points, spin-polarised, cell with vacuum): 26 to 59 min each on 32 vCPUs, summing to 2.2 h.", "r²SCAN+U single point, with its SCF unconverged (174 atoms, 9 k-points, spin-polarised, cell with vacuum): 97 min on 32 vCPUs (AMD EPYC).", "r²SCAN+U single point (174 atoms, 9 k-points, spin-polarised, cell with vacuum): 12 h on 32 vCPUs (Intel Xeon).", "r²SCAN+U single point with band energies, 2 runs (58 atoms, bands at 1 k-point, spin-polarised): 16 s (8 k-points) and 26 s (3×3×3 k-mesh) on 16 vCPUs (AMD EPYC).", "HSE06 single point (58 atoms, 8 k-points, spin-polarised): 85 s on 32 vCPUs (AMD EPYC).", "Together these used 537 vCPU-hours.", "These runs were for 5 cuts of its faces together."]}}